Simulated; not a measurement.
{"property": "adsorption energy", "adsorbate": "H2", "adsorbate_name": "hydrogen", "adsorbate_formula": "H2", "surface": "bare α-Al₂O₃(0001)", "series": ["Adsorption of light diatomic gases on bare α-Al₂O₃(0001), changing the molecule", "Adsorption of H2 on bare oxides, changing the oxide", "Adsorption of H2 on α-Al₂O₃(0001), changing how the surface is ended"], "definition": "The energy of the slab with one adsorbate, less those of the relaxed clean slab and the free adsorbate, so that a negative one means binding. It has no zero-point, thermal or spin–orbit term.", "method": "Plane-wave PAW DFT, with a dipole correction and Gaussian smearing of 0.01 eV, extrapolated to none. r²SCAN+rVV10 relaxed the slabs at a cutoff of 570 eV with the Γ point. rev-vdW-DF2, RPBE-D3, HSE06-D3 and ωB97M-V are self-consistent single points on those structures, at 510 eV (570 for ωB97M-V). D3 is the dftd3 library's, with zero damping for RPBE and Becke–Johnson damping for HSE06. The free adsorbate is in a box, at Γ. The DFT code's cutoffs are the middle of a smooth edge, and its single points have its search for lower electronic states. The slab's runs have no spin, and that with the adsorbate was tested for a magnetic state.", "slab": "The slab was cut from the bulk crystal, with 4 Al–O₃–Al layers, of which the lowest is held. Its back is bare and relaxed. Its cell has 56 Al and 84 O, and one adsorbate on one side, which is 0.73 per nm².", "search": "The learned potential PET-MAD with D3 proposed poses from 80 starts and 24 further moves. DFT took a few steps in 4 trials, and went on to relax 2. The search was for the whole molecule, and didn't look for its reactions, whose products may lie much lower. Starts were put in contact, so a barrier may lie between the gas and a structure here.", "known_errors": "Against 25 measured energies of small molecules on bare MgO, TiO₂ and ZnO, r²SCAN+rVV10 passed our check. It missed them by 0.12 eV on average (20% of their mean), always binding too strongly, and changes between like cases by 0.08 eV (23%). The other methods' errors in the energies were 9% in rev-vdW-DF2, 17% in RPBE-D3, 24% in HSE06-D3 and 19% in ωB97M-V. In 76 adsorptions of molecules on silicon and, less often, its oxide and nitride, mostly weak ones, the mean differences from our values corrected to CCSD(T) were 8% (0.05 eV) for r²SCAN+rVV10, 10% for rev-vdW-DF2, 12% for ωB97M-V, 15% for RPBE-D3 and 17% for HSE06-D3. In 70 random cases, two searches that were at least as thorough as this one differed by over 0.05 eV in five (by up to 1.2 eV, or about 50%), and in a sixth only one of them found a minimum with the molecule whole. So a lower structure is missed in a few per cent or more. In 25 cases, 1.3 to 2 times the area moved the energy by 0.02 eV on average (1%), and 0.19 at most. In 27 cases on nine crystalline faces, a slab half as thick again moved it by 0.01 eV on average (1%) and 0.08 at most, but on rutile TiO₂(110) the thickness moved it by up to 0.3 eV (12%).", "adsorption_energy_eV": {"r²SCAN+rVV10": -0.23, "rev-vdW-DF2": -0.18, "RPBE-D3": -0.16, "HSE06-D3": -0.24, "ωB97M-V": -0.21}, "agreement": "The 5 functionals agree on the sign. They span 0.08 eV, or 35% of r²SCAN+rVV10's value.", "in_r²SCAN+rVV10": {"geometry": {"about": "A bond here is a distance within 0.4 Å of the sum of two covalent radii, or 0.3 Å with H, and a partial one within about 0.7 Å.", "binding": "Its H is near enough to the surface's Al for a long or partial bond.", "bonds_to_the_surface": {"adsorbate H to surface Al (which had bonds to 3 O)": {"ang": [2.1], "bond_index_ICOBI": [0.1]}}, "height_of_its_lowest_H_over_the_outermost_Al_and_O_ang": 2.26, "its_most_changed_bonds_free_and_adsorbed_ang": {"H–H": [[0.741, 0.755]]}, "largest_move_in_the_slab_but_for_H_ang": {"Al": 0.12}, "shortest_distance_to_its_periodic_images_ang": 11.93}, "parts_of_the_energy_eV": {"straining_the_slab": 0.03, "straining_the_adsorbate": 0.0, "joining_the_two_in_those_shapes": -0.26}, "rVV10's_term_within_the_whole_eV": -0.05, "bader_charges_e": {"net_on_the_adsorbate's_atoms": 0.0, "at_its_closest_bonds_before_and_after": {"adsorbate H": [0.0, 0.01], "surface Al (which had bonds to 3 O)": [2.55, 2.56]}}, "dipole_of_the_free_adsorbate_debye": 0.0, "shift_of_the_vacuum_level_on_adsorption_eV": -0.22, "vibrations": {"about": "Harmonic and unscaled. The slab is fixed. Modes against the surface are rough, and those under 100 cm⁻¹ aren't listed.", "free_per_cm": [4434], "adsorbed_per_cm": [4234, 907, 471, 232, 191, 118], "change_of_zero_point_energy_on_adsorption_eV": 0.11}, "structure": {"about": "In Å, from the slab's nearest atom, with z along the outward normal.", "cell_ang": [[12.576, 0.0, 0.0], [-6.288, 10.891, 0.0], [0.0, 0.0, 24.0]], "adsorbate": ["H -0.03 0.49 2.04", "H -0.03 -0.26 2.10"], "nearest_atoms_of_the_slab": ["Al 0.00 0.00 0.00", "O -0.28 1.65 -0.27", "O -1.29 -1.06 -0.27", "O 1.56 -0.59 -0.27", "O 2.29 2.04 -0.26", "O 0.62 -3.01 -0.26", "O -2.91 0.97 -0.26", "Al -1.79 2.07 -1.13", "Al -0.89 -2.59 -1.13", "Al 0.90 2.59 -1.41"]}}, "orbital_levels_from_the_vacuum_eV": {"about": "A thin slab's edges differ from a thick crystal's, and may be those of either face. An empty level within 1.2 eV of the vacuum is left out.", "r²SCAN+rVV10": {"clean_slab_over_the_whole_zone": {"highest_filled": -6.63, "lowest_empty": -1.29}, "free_adsorbate": {"highest_filled": -10.78}, "with_the_adsorbate_on_the_mesh": {"highest_filled": -6.44, "shares_of_those_on_the_adsorbate": [0.0]}}, "HSE06": {"clean_slab_over_the_whole_zone": {"highest_filled": -7.37}, "free_adsorbate": {"highest_filled": -11.59}, "with_the_adsorbate_on_the_mesh": {"highest_filled": -7.16, "shares_of_those_on_the_adsorbate": [0.0]}}}, "runs_below": "They are those on the slab with its adsorbate, and any that ran out of memory. The references' had like inputs, and are left out with their warnings. The first steps were stopped after six on purpose, which the DFT code can call a failure.", "run_times": ["search for poses with the learned potential PET-MAD-S 1.6.0 and D3 (142 atoms): 828 s on 16 vCPUs (AMD EPYC).", "r²SCAN+rVV10 first steps from several poses in the DFT code (142 atoms): 457 s on 8 vCPUs (Intel Xeon).", "r²SCAN+rVV10 relaxation (142 atoms): 135 s on 8 vCPUs (Intel Xeon).", "r²SCAN+rVV10 forces at displaced structures, for vibrations, in the DFT code (142 atoms): 420 s on 8 vCPUs (AMD EPYC).", "r²SCAN+rVV10 single point (142 atoms): 222 s on 8 vCPUs (AMD EPYC).", "rev-vdW-DF2 and RPBE single points (142 atoms): 44 s on 8 vCPUs (Intel Xeon).", "HSE06 single point (142 atoms): 11 s on one H200.", "ωB97M-V single point (142 atoms): 19 s on one H200."]}